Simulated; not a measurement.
{"formula": "Rb2NbNiS4", "space_group": "Fddd", "property": "Bader charges", "method": {"name": "r²SCAN+rVV10, with Bader's analysis of the density", "program": "our DFT code", "known_error": "In our tests on over 100 crystals, our DFT code's and VASP's mean charges of an element differed by 0.01 e in the median, and by about 0.3 e at most, in perchlorates, where our DFT code's match a calculation with all the electrons."}, "notes": ["A Bader charge is not an oxidation state: in a salt it's usually smaller, and in an alloy it also counts how the atoms share the space.", "Our own script averages the atoms' charges, and gives any maximum of the density on a bond between two like atoms of a non-metal or metalloid to those atoms.", "The remaining notes are on the crystal's structure and ground state.", "r²SCAN's large moments can open a gap in a chalcogenide or pnictide of Fe, Co or Ni that is really a metal, as FeSe is, though a real gap may also be over twice as wide.", "r²SCAN+rVV10 can choose the wrong magnetic order, or give one to a crystal that really has none."], "caution": "The crystal's structure or ground state is in some doubt; see the notes after the results.", "structure": {"origin_choice": 2, "cell": {"a": 5.549, "b": 13.234, "c": 23.719}, "sites": [["Rb", "16g", 0.125, 0.125, 0.4475], ["Ni", "8a", 0.125, 0.125, 0.125], ["Nb", "8b", 0.125, 0.125, 0.625], ["S", "32h", 0.1227, 0.2783, 0.3207]], "relaxed_in": "r²SCAN+rVV10", "starting_structure": "a calculated one, made by putting other elements into a structure from the Materials Project or the Crystallography Open Database and relaxing it with the learned potential PET-OMat"}, "values": {"mean_charges_e": {"Rb": 0.83, "Ni": 0.51, "Nb": 1.79, "S": -0.99}, "mean_basin_volumes_Å3": {"Rb": 28.4, "Ni": 13.3, "Nb": 14.2, "S": 33.3}}, "ground_state": {"method": "r²SCAN+rVV10", "program": "our DFT code", "energy_above_hull_meV_per_atom": 27, "magnetic_order": "antiferromagnetic"}, "notes_on_the_results": {"notes": ["The remaining notes are on the crystal's structure and ground state.", "In its magnetic order, a distortion strains the crystal by up to 0.3% and shifts atoms by up to 0.05 Å, which is averaged out in the structure that is given."]}, "run_times": {"this_property": ["Our DFT code, r²SCAN+rVV10 single point with Bader charges (32 atoms, 60 k-points, spin-polarised): 7.7 min on 16 vCPUs (Intel Xeon)."]}}